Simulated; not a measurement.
{"series": "The resistance of the Σ3 (110)/(114)[1-10] asymmetric tilt boundary in cubic conductors", "what_changes": "the conductor, and with it any crystal structure and the boundary's lowest form, such as which element lies on its plane", "about": "These values are gathered from the members' own records, and the series may have further members that aren't given here. A pair of members is compared in the methods that have both. The methods disagree on it if two put it in opposite orders, each by more than any stated margin, and it's otherwise too close to tell if one is within that margin. Signs are counted likewise. A percentage is null where the mean size is within the margin. Agreement between methods doesn't show that they're right.", "quantities": [{"quantity": "the specific resistance at 300 K, in fΩ m²", "methods_and_checks": [{"for": ["Cu (fcc)", "Ag (fcc)", "Al (fcc)", "Mo (bcc)", "Nb (bcc)"], "about": "Landauer transmission from plane-wave DFT, in r²SCAN, PBEsol and LAK (the meta-GGA of Lebeda, Aschebrock and Kümmel), across one flat, ordered boundary that r²SCAN relaxed from potentials' proposals. The resistance leaves out the perfect crystals' ballistic one. This method missed its lab check. As a share of what measured polycrystals show for each boundary crossed, which is itself uncertain by up to twofold, the median resistance of clean coincidence boundaries was about 90% in Al, 20% in Cu and 20% in Ni. Against less certain measurements it was about 50% in Au and 80% in Mo. Aluminium's coherent twin resisted 9 times as much as in its one measurement, in each of two programs. Earlier studies by this method missed too, as real boundaries in bulk metals resisted more than the calculated ones."}, {"for": ["Al3Sc (L12)", "CoSi2 (fluorite)", "HfN (rock salt)", "NiAl (CsCl type)", "NiSi2 (fluorite)", "RhAl (CsCl type)", "RuAl (CsCl type)", "TiC (rock salt)", "TiN (rock salt)", "ZrN (rock salt)"], "about": "Landauer transmission from plane-wave DFT, in r²SCAN, PBEsol and LAK (the meta-GGA of Lebeda, Aschebrock and Kümmel), across one flat, ordered boundary that r²SCAN relaxed from potentials' proposals. The resistance leaves out the perfect crystals' ballistic one. We found no usable measurement of the resistance of a boundary or fault in such a compound. On elemental metals' clean boundaries this method missed its lab check, as in earlier studies, since real polycrystals resisted up to several times as much."}, {"for": ["Au (fcc)", "Ir (fcc)", "Ta (bcc)", "W (bcc)"], "about": "Landauer transmission from plane-wave DFT, in r²SCAN, PBEsol, LAK (the meta-GGA of Lebeda, Aschebrock and Kümmel) and PBEsol+SOC (with spin–orbit coupling), across one flat, ordered boundary that r²SCAN relaxed from potentials' proposals. The resistance leaves out the perfect crystals' ballistic one. This method missed its lab check. As a share of what measured polycrystals show for each boundary crossed, which is itself uncertain by up to twofold, the median resistance of clean coincidence boundaries was about 90% in Al, 20% in Cu and 20% in Ni. Against less certain measurements it was about 50% in Au and 80% in Mo. Aluminium's coherent twin resisted 9 times as much as in its one measurement, in each of two programs. Earlier studies by this method missed too, as real boundaries in bulk metals resisted more than the calculated ones."}, {"for": ["Co (fcc)", "Ni (fcc)"], "about": "The resistance leaves out the perfect crystals' ballistic one. In a magnet each spin's resistance is found alone, and the two are combined in parallel. This method missed its lab check. As a share of what measured polycrystals show for each boundary crossed, which is itself uncertain by up to twofold, the median resistance of clean coincidence boundaries was about 90% in Al, 20% in Cu and 20% in Ni. Against less certain measurements it was about 50% in Au and 80% in Mo. Aluminium's coherent twin resisted 9 times as much as in its one measurement, in each of two programs. Earlier studies by this method missed too, as real boundaries in bulk metals resisted more than the calculated ones."}, {"for": ["CoAl (CsCl type)"], "about": "The resistance leaves out the perfect crystals' ballistic one. We found no usable measurement of the resistance of a boundary or fault in such a compound. On elemental metals' clean boundaries this method missed its lab check, as in earlier studies, since real polycrystals resisted up to several times as much."}, {"for": ["IrAl (CsCl type)", "TaC (rock salt)"], "about": "Landauer transmission from plane-wave DFT, in r²SCAN, PBEsol, LAK (the meta-GGA of Lebeda, Aschebrock and Kümmel) and PBEsol+SOC (with spin–orbit coupling), across one flat, ordered boundary that r²SCAN relaxed from potentials' proposals. The resistance leaves out the perfect crystals' ballistic one. We found no usable measurement of the resistance of a boundary or fault in such a compound. On elemental metals' clean boundaries this method missed its lab check, as in earlier studies, since real polycrystals resisted up to several times as much."}, {"for": ["Pt (fcc)"], "about": "The resistance leaves out the perfect crystals' ballistic one. This method missed its lab check. As a share of what measured polycrystals show for each boundary crossed, which is itself uncertain by up to twofold, the median resistance of clean coincidence boundaries was about 90% in Al, 20% in Cu and 20% in Ni. Against less certain measurements it was about 50% in Au and 80% in Mo. Aluminium's coherent twin resisted 9 times as much as in its one measurement, in each of two programs. Earlier studies by this method missed too, as real boundaries in bulk metals resisted more than the calculated ones."}, {"for": ["V (bcc)"], "about": "The resistance leaves out the perfect crystals' ballistic one. This method missed its lab check. As a share of what measured polycrystals show for each boundary crossed, which is itself uncertain by up to twofold, the median resistance of clean coincidence boundaries was about 90% in Al, 20% in Cu and 20% in Ni. Against less certain measurements it was about 50% in Au and 80% in Mo. Aluminium's coherent twin resisted 9 times as much as in its one measurement, in each of two programs. Earlier studies by this method missed too, as real boundaries in bulk metals resisted more than the calculated ones."}], "members": [{"member": "Cu (fcc)", "r²SCAN": 0.0971, "PBEsol": 0.0963, "LAK": 0.1}, {"member": "Ag (fcc)", "r²SCAN": 0.0935, "PBEsol": 0.101, "LAK": 0.0908}, {"member": "Al (fcc)", "r²SCAN": 0.251, "PBEsol": 0.228, "LAK": 0.255}, {"member": "Al3Sc (L12)", "note": "Few or none of the search's random starts led straight to this form, so a lower one may well exist.", "r²SCAN": 1.5, "PBEsol": 1.48, "LAK": 1.53}, {"member": "Au (fcc)", "r²SCAN": 0.144, "PBEsol": 0.151, "LAK": 0.137, "PBEsol+SOC": 0.165}, {"member": "Co (fcc)"}, {"member": "CoAl (CsCl type)"}, {"member": "CoSi2 (fluorite)", "note": "Few or none of the search's random starts led straight to this form, so a lower one may well exist.", "r²SCAN": 1.7, "PBEsol": 1.64, "LAK": 1.78}, {"member": "HfN (rock salt)", "note": "Its disturbed atoms lie in separate layers, or spread over more than 9 Å, so it may include a fault beside the named boundary, and its values are those of the whole. Few or none of the search's random starts led straight to this form, so a lower one may well exist. In the transmission's longer slab r²SCAN leaves a force of 0.33 eV/Å on a relaxed atom.", "r²SCAN": 1.81, "PBEsol": 1.64, "LAK": 1.91}, {"member": "Ir (fcc)", "note": "In PBEsol+SOC: the program didn't reach its target for the k-points. In the transmission's longer slab r²SCAN leaves a force of 0.12 eV/Å on a relaxed atom.", "r²SCAN": 0.379, "PBEsol": 0.374, "LAK": 0.394, "PBEsol+SOC": 0.411}, {"member": "IrAl (CsCl type)", "note": "In the transmission's longer slab r²SCAN leaves a force of 0.18 eV/Å on a relaxed atom.", "r²SCAN": 10.3, "PBEsol": 9.33, "LAK": 12.6, "PBEsol+SOC": 9.89}, {"member": "Mo (bcc)", "r²SCAN": 0.886, "PBEsol": 0.866, "LAK": 0.912}, {"member": "Nb (bcc)", "r²SCAN": 0.559, "PBEsol": 0.548, "LAK": 0.574}, {"member": "Ni (fcc)"}, {"member": "NiAl (CsCl type)", "r²SCAN": 0.732, "PBEsol": 0.704, "LAK": 0.764}, {"member": "NiSi2 (fluorite)", "r²SCAN": 3.36, "PBEsol": 2.72, "LAK": 3.79}, {"member": "Pt (fcc)"}, {"member": "RhAl (CsCl type)", "r²SCAN": 4.26, "PBEsol": 4.13, "LAK": 4.46}, {"member": "RuAl (CsCl type)", "r²SCAN": 1.34, "PBEsol": 1.29, "LAK": 1.39}, {"member": "Ta (bcc)", "note": "The bicrystal in which it was searched was distorted even in its grains' middles, so thicker grains may have another form.", "r²SCAN": 1.23, "PBEsol": 1.12, "LAK": 1.39, "PBEsol+SOC": 1.14}, {"member": "TaC (rock salt)", "note": "In the transmission's longer slab r²SCAN leaves a force of 0.43 eV/Å on a relaxed atom.", "r²SCAN": 1.63, "PBEsol": 1.58, "LAK": 1.64, "PBEsol+SOC": 1.59}, {"member": "TiC (rock salt)", "note": "The bicrystal in which it was searched was distorted even in its grains' middles, so thicker grains may have another form.", "r²SCAN": 16.6, "PBEsol": 16.5, "LAK": 15.5}, {"member": "TiN (rock salt)", "note": "In the transmission's longer slab r²SCAN leaves a force of 0.20 eV/Å on a relaxed atom.", "r²SCAN": 1.46, "PBEsol": 1.41, "LAK": 1.5}, {"member": "V (bcc)"}, {"member": "W (bcc)", "r²SCAN": 1.61, "PBEsol": 1.49, "LAK": 1.92, "PBEsol+SOC": 1.76}, {"member": "ZrN (rock salt)", "note": "In the transmission's longer slab r²SCAN leaves a force of 0.31 eV/Å on a relaxed atom.", "r²SCAN": 1.53, "PBEsol": 1.41, "LAK": 1.59}]}]}